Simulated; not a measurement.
{"film": "amorphous In–Zn oxide (In:Zn = 5:1)", "defect": "an oxygen vacancy", "series": "Oxygen vacancies in amorphous In–Zn oxide (In:Zn = 5:1), from site to site", "method": "Plane-wave PAW DFT in our DFT code, at the one k-point (¼, ¼, ¼) and at the film's own fixed lattice. r²SCAN found the structures, with the middle of a smooth cutoff at 330 eV in the searches and then at 540 eV. HSE06, DD-PBE0 and HISS are single points at those structures, at 510 eV. DD-PBE0 has 1/ε∞ = 0.244 of exact exchange, by the film's calculated ε∞, and HISS is a double range-separated hybrid. An even number of electrons was relaxed without spin, and then tested for a lower magnetic state in r²SCAN, but in the hybrids only at saddles with a narrow gap. \"HSE06, relaxed\" is no single point, but has each structure converged again in HSE06. At each charge DFT relaxed starting structures about the site, and for a full shell that stayed there a learned potential proposed more. The lowest form at the site was taken, which needn't be the lowest in the cell. Where hops were searched, it then settled, step by step, into any lower minimum that it reaches with its electrons kept, either over less than 0.2 eV or, if that minimum is no hop away, by a way no higher than its lowest hop. Values are for the settled form unless they say otherwise. A vacancy lies at that O site of the perfect film which is left over when all O are matched to those by the least movement, so it can move while trapped electrons stay on some of the same metals. An ionised one often settles at another site, and its main level then includes that move. Annealing, which wasn't done, would let an ionised one find lower sites and the glass close up further about it, and so raise its levels. A formation energy has the Fermi level at the conduction edge, counts O from ½O₂ and H from ½H₂ at rest, and has Kumagai and Oba's correction for a charge's images. A level (q/q′) is the Fermi level at which those charges tie. Levels are counted from the same method's conduction edge in the perfect cell, with its atoms at rest, so a negative one is in the gap and a positive one in the band. That edge is at Γ, from a 2×2×2 mesh. Electrons that spread over more than a quarter of the atoms are the band's, and give no value. Atoms' shares and charges, lengths and harmonic wavenumbers are r²SCAN's. A free energy adds the ideal gas and three modes for each atom that comes or goes, and no other change in the film's vibrations or edges. To see whether the glass itself had relaxed, each full shell's form was undone, with any missing O put back in the best of up to 25 holes. A form one hop away wasn't, and may include such a gain. It's the end of one of the lowest few hops, and others may end lower. In, Ga and Zn count as bonded to O within 2.65, 2.35 and 2.5 Å, and to H within 2.45, 2.2 and 2.25. A bond to O is broken or made if it passes that by 0.15 Å on both sides. Coordinates are in Å from the O, the vacant site, the H or the middle of two H.", "film's_making": "The film is modelled by 7 cubic, periodic and stoichiometric cells of 174 atoms, with no surface and no hydrogen of their own. A learned potential cooled each from a melt, at 30 K/ps from 1,900 to 700 K, at no pressure. Most compositions were cooled more slowly, but those like this one then tend to crystallise. 1 more of this film's cells was dropped for beginning to crystallise. r²SCAN relaxed the cells to zero pressure, though a cube keeps a shear stress of about 1 GPa, and aged them: it put a vacancy (neutral, and +2) or a proton at each O, or a hydride beside each metal atom, relaxed, undid that and relaxed again, and kept any form that was over 0.04 eV lower with no O–O or metal–metal bond. A wider search can still find lower ones. A sputtered or ALD film isn't made so, and its structure may differ.", "known_errors": "At 34 sites r²SCAN's search was repeated with twice the effort and another seed. Of their 60 forms, 49 kept their energy within 0.05 eV. Seven came out lower, by up to 0.4 eV (about 30% of r²SCAN's gap), and four higher, by up to 0.75. Forms in five compositions were relaxed again in cells eight times as large, in r²SCAN at the lower cutoff and with no new search. Some bare vacancies then gave their electrons to the band, and fell by 0.4 to 1.5 eV (30% of r²SCAN's gap or more), so the small cell can hold forms that a film wouldn't. They were all three neutral ones whose filled level lay within 0.3 eV of the conduction edge, three of 13 from there to 0.7, and seven of nine at +1 within 0.6, but none of 13 deeper forms. With electrons kept at the defect, 39 levels moved by 0.05 eV (root mean square; 4% of that gap), and 81 formation energies by 0.06, but 20 others, in which more than five atoms move over 0.5 Å, by 0.18 (15%). At the same structures, 16 r²SCAN levels differed in VASP by 0.04 eV, and 40 formation energies by 0.07 (root mean squares; 3 and 5% of the gap). From each method's conduction edge, 29 levels lay on average 0.57 eV higher in r²SCAN than in the RPA with G₀W₀'s edge, and 0.40 higher in HSE06 (19 and 14% of G₀W₀'s gap). DD-PBE0's and HISS's differed from the RPA's by 2 and 5% of it (root mean squares), though their gaps are 17% wider. Where the ionised vacancy barely stays at its site, how far it settles depends on the search. ", "lab_check": "We found no measured thermodynamic level or formation energy of this defect in an amorphous film, so those and their trends with composition are unchecked. In crystalline ZnO, each method makes the vacancy deep, with no stable +1 charge, as is observed. Its filled level's depth there was 32% (1.0 eV) less than its absorption peak's energy in HSE06, which misses our bar of 0.8 eV, and 9 to 11% less in DD-PBE0 and HISS. With no bar set, 53 neutral vacancies' filled levels in amorphous InGaZnO₄ were compared with the mean optical depths of states in two sorts of transistor, which were put down to vacancies only by comparison with DFT. On average HSE06's were 17 and 31% too shallow, DD-PBE0's 36 and 13% too deep, and HISS's within 15%. HSE06's gap of amorphous InGaZnO₄ is 21% under measured ones, and DD-PBE0's and HISS's are 8 to 9% over.", "cell": {"atoms": "In60 Zn12 O102", "side_Å": 13.3, "film's_density_g/cm³": 6.63}, "site": "cell 1, site 108 (In4), an O that was chosen at random, apart from its cell's others, but its defect then led to a lower form of the cell, in which it needn't be a typical one", "that_O_in_the_perfect_film": {"its_metals_(and_how_many_O_each_has)": "In at 2.22 Å (5 O), In at 2.23 Å (6 O), In at 2.27 Å (5 O), In at 2.27 Å (5 O)", "Bader_charge_e": -1.28, "electron's_potential_energy_over_the_mean_at_O_eV": -0.15, "atoms_within_3.5_Å_xyz": "O 0.00 0.00 0.00; In -0.93 1.20 -1.61; In 1.22 1.79 0.53; In 1.78 -1.37 -0.29; In -0.97 -1.48 1.43; O 1.09 -2.02 1.65; O 1.09 1.96 -1.79; O 2.86 0.17 0.61; O 1.09 1.16 2.64; O -2.33 -2.12 -0.06; O -1.53 -0.51 -2.76; O -2.73 1.67 -0.58; O 1.89 -1.33 -2.30; Zn 2.21 -0.49 2.45; O -0.32 3.32 0.44"}, "cell's_gap_eV": {"r²SCAN": 1.05, "HSE06": 2.04, "DD-PBE0": 2.67, "HISS": 2.94, "HSE06, relaxed": 2.1}, "calculated_static_permittivity_in_the_correction": 15.4, "charges": [{"charge": "+2", "starting_structures": "28, of which 3 went to another place or bonding", "has_settled_at_another_O_site": {"its_metals_(and_how_many_O_each_has)": "In at 2.01 Å (5 O), In at 2.07 Å (6 O), In at 2.09 Å (4 O)", "Bader_charge_e": -1.27, "electron's_potential_energy_over_the_mean_at_O_eV": -0.23}, "from_the_chosen_site_Å": 3.26, "film's_change": {"furthest_move": "O by 1.78 Å", "move_over_0.5_Å": "5 O and 6 In", "bonds_broken": "6 In–O", "bonds_made": "7 In–O"}, "atoms_within_3.5_Å_xyz": "O -1.41 0.59 0.87; In 0.23 0.03 1.91; In -1.81 -0.39 -0.98; O 2.04 0.51 0.89; O -0.65 -1.85 -2.07; O -1.46 1.61 -1.94; In 2.86 -0.46 -0.67; O 1.10 -1.84 2.15; O 1.96 -2.34 -0.90; O 2.36 0.11 -2.57", "formation_energy_eV": {"r²SCAN": 2.47, "HSE06": 2.49, "DD-PBE0": 3.06, "HISS": 3.45, "HSE06, relaxed": 2.57}, "of_which_the_images'_correction_in_r²SCAN_eV": 0.27, "a_lower_form_one_hop_away": {"hop": "the vacancy moves", "barrier_in_r²SCAN_eV": 0.32, "formation_energy_eV": {"r²SCAN": 0.9, "HSE06": 0.96, "DD-PBE0": 1.52, "HISS": 1.99, "HSE06, relaxed": 0.99}}, "formation_energy_at_the_chosen_site,_before_it_settles_eV": {"r²SCAN": 2.59, "HSE06": 2.56, "DD-PBE0": 3.13, "HISS": 3.46, "HSE06, relaxed": 2.64}}, {"charge": "+1", "starting_structures": "5, of which 5 gave electrons to the conduction band", "no_form": "r²SCAN found none here, and the hybrids weren't tried."}, {"charge": "0", "starting_structures": "35, of which 17 gave electrons to the conduction band", "trapped_electrons": {"of_the_highest_filled_level": "In with 3 O has 21% (and gains 0.67 e), In with 5 O has 11% (and gains 0.41 e)", "closest_of_those_metals": "In–In at 2.84 Å, against 3.10 in the perfect film"}, "film's_change": {"furthest_move": "O by 1.07 Å", "move_over_0.5_Å": "2 O and 1 Zn", "bonds_broken": "3 In–O", "bonds_made": "3 In–O and 1 Zn–O"}, "atoms_within_3.5_Å_xyz": "In -0.85 1.16 -1.56; In 1.27 1.81 0.23; In 2.02 -1.57 -0.20; O 1.02 -1.81 1.60; In -1.02 -1.81 1.69; O 2.87 0.14 0.60; O 0.98 1.26 2.46; O -2.30 -2.14 0.01; O -1.55 -0.54 -2.69; O 1.87 -1.40 -2.19; Zn 2.16 -0.30 2.45; O -2.68 1.87 -0.75; O 2.17 2.03 -1.77", "trapped_electrons'_Kohn–Sham_level_eV": {"r²SCAN": -0.43, "HSE06": -0.95, "DD-PBE0": -1.55, "HISS": -1.45}, "formation_energy_eV": {"r²SCAN": 3.56, "HSE06": 3.18, "DD-PBE0": 3.2, "HISS": 3.44}}], "level_(+2/0)_from_the_conduction_edge_eV": {"r²SCAN": 0.54, "HSE06": 0.34, "DD-PBE0": 0.07, "HISS": 0.0}, "that_level_with_the_lower_forms_one_hop_away_eV": {"r²SCAN": 1.33, "HSE06": 1.11, "DD-PBE0": 0.84, "HISS": 0.73}, "stable_charge_at_the_conduction_edge,_before_any_hop": {"r²SCAN": "+2", "HSE06": "+2", "DD-PBE0": "+2", "HISS": "0"}, "those_methods_agree_on_it": false, "levels_with_every_charge_at_the_chosen_site_eV": {"(+2/0)": {"r²SCAN": 0.48, "HSE06": 0.31, "DD-PBE0": 0.03, "HISS": -0.01}}, "repeats": [{"method": "Exact exchange with RPA correlation in our DFT code, on r²SCAN's orbitals, with a screening cutoff of 200 eV and at the same k-point and structures. The program warns of so coarse a mesh, but in one InGaZnO₄ cell a 2×2×2 one moved a level and two barriers by under 0.01 eV (about 1% of a barrier). The gap and the edge are G₀W₀'s, on r²SCAN, with a 2×2×2 mesh and a screening cutoff of 100 eV, and the images' correction is r²SCAN's.", "cell's_gap_eV": 2.23, "level_(+2/0)_from_the_conduction_edge_eV": 0.02}], "notes": ["Adding this defect and undoing it lowered the cell by 0.57 eV in r²SCAN, so the search began again from the lower cell, in which the chosen O may have moved, and all values are counted from that.", "At charge +2, the film doesn't go back once the defect is undone, but in r²SCAN stays 0.21 eV over where it began.", "At charge 0, relaxing in HSE06 led to another structure, with a move of 0.6 Å, so that has no value.", "At charge 0, r²SCAN's search found a way under 0.2 eV high on which it gives electrons to the conduction band.", "In HISS, the other charge is the stable one after that hop."], "note_on_the_runs": "A run of rough relaxations has up to four, with the time of all and the steps of the longest.", "run_times": ["rough r²SCAN relaxations of a search, in our DFT code, 100 runs (173 to 174 atoms): 48 to 1,416 s each on 8 vCPUs (AMD EPYC, Intel Xeon).", "relaxations with a learned potential, and not DFT, 6 runs (173 atoms): 6 to 16 s each on one shared H100.", "r²SCAN relaxation and single point, in our DFT code, 7 runs (173 to 174 atoms): 191 to 587 s each on 8 vCPUs (AMD EPYC, Intel Xeon).", "single points in HSE06, DD-PBE0, HISS, with the search for lower states, in our DFT code (173 atoms): 73 s on one H100.", "HSE06 relaxation and single point, in our DFT code (173 atoms): 24 s on one H100.", "rough r²SCAN relaxations of a search, in our DFT code, 12 runs (173 to 174 atoms): 225 to 2,614 s each on 4 vCPUs (AMD EPYC, Intel Xeon).", "single points in HSE06, DD-PBE0, HISS, with the search for lower states, in our DFT code, 3 runs (173 to 174 atoms): 988 to 1,640 s each on 16 vCPUs (Intel Xeon).", "HSE06 relaxation and single point, in our DFT code, 3 runs (173 to 174 atoms): 541 to 1,501 s each on 16 vCPUs (AMD EPYC, Intel Xeon).", "the molecule O₂ in each method, in our DFT code (2 atoms): 76 s on one H200.", "r²SCAN force constants by finite differences, in our DFT code (174 atoms): 447 s on 8 vCPUs (Intel Xeon).", "single point with r²SCAN, then GW, in our DFT code (174 atoms): 51 s on one H100.", "single point with r²SCAN, then the RPA, in our DFT code, 2 runs (173 atoms): 334 to 344 s each on one H100.", "rough r²SCAN relaxations of a search, in our DFT code (174 atoms): 17 s on one H200.", "single points in r²SCAN, HSE06, DD-PBE0, HISS, with the search for lower states, in our DFT code (174 atoms): 3,070 s on 32 vCPUs (AMD EPYC).", "single points in HSE06, with the search for lower states, in our DFT code (174 atoms): 42 s on one H100.", "r²SCAN relaxation and single point, in our DFT code (174 atoms): 19 s on one H200."]}